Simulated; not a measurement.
{"formula": "Ca2FeN2", "space_group": "C2/m", "property": "Bader charges", "method": {"name": "r²SCAN, with Bader's analysis of the density", "program": "our DFT code", "known_error": "In our tests on over 100 crystals, our DFT code's and VASP's mean charges of an element differed by 0.01 e in the median, and by about 0.3 e at most, in perchlorates, where our DFT code's match a calculation with all the electrons."}, "notes": ["Sites are numbered by element in the order of the structure's list, and are given only where an element's atoms differ by 0.05 e or more.", "A Bader charge is not an oxidation state: in a salt it's usually smaller, and in an alloy it also counts how the atoms share the space.", "Our own script averages the atoms' charges, and gives any maximum of the density on a bond between two like atoms of a non-metal or metalloid to those atoms.", "The remaining notes are on the crystal's structure and ground state.", "r²SCAN can choose the wrong magnetic order, or give one to a crystal that really has none."], "caution": "The crystal's structure or ground state is in some doubt; see the notes after the results.", "structure": {"cell": {"a": 10.836, "b": 4.957, "c": 6.777, "beta": 121.01}, "sites": [["Ca", "4i", 0.0392, 0, 0.2652], ["Ca", "4i", 0.3222, 0, 0.9069], ["Fe", "4i", 0.3706, 0, 0.376], ["N", "4i", 0.1876, 0, 0.1117], ["N", "4i", 0.4797, 0, 0.6981]], "relaxed_in": "r²SCAN", "starting_structure": "a calculated one from the Materials Project"}, "values": {"mean_charges_e": {"Ca": 1.42, "Fe": 0.63, "N": -1.73}, "charges_of_unlike_sites_e": {"N1": -1.8, "N2": -1.67}, "mean_basin_volumes_Å3": {"Ca": 13.3, "Fe": 17.8, "N": 16.8}}, "ground_state": {"method": "r²SCAN", "program": "our DFT code", "energy_above_hull_meV_per_atom": 0, "magnetic_order": "antiferromagnetic"}, "notes_on_the_results": {"notes": ["The remaining notes are on the crystal's structure and ground state.", "Without a U, the gap in r²SCAN of a compound with moments on an open d shell can be several times too narrow."]}, "run_times": {"this_property": ["Our DFT code, r²SCAN single point with Bader charges (20 atoms, 128 k-points, spin-polarised): 58 s on 16 vCPUs (AMD EPYC)."]}}